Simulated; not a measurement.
{"material": "amorphous Ge₃₀Se₇₀", "nominal_atomic_percent": {"Ge": 30.0, "Se": 70.0}, "how_its_cells_were_made": "A learned potential (a NEP) cooled 6 melts of about 100 atoms (starting temperature 1200 K) at 0.7 K/ps, under 0.3 GPa, and another, PET-MAD, annealed them. VASP, in r²SCAN+rVV10 without spin, then relaxed each glass's atoms and volume at 0 K. The melts were cooled under a load, which was chosen to bring six trial glasses near their measured densities. So fast a quench leaves more disorder than a real glass has, and the composition may really crystallise or unmix.", "cell": "Number 6 of 6. One cell's values scatter about the glass's.", "atoms_in_the_cell": {"Ge": 30, "Se": 70}, "structure": {"method": "A learned potential's quench, last relaxed in r²SCAN+rVV10 by our DFT code.", "cubic_cell_side_angstrom": 14.647, "positions_angstrom": {"Ge": [[10.56, 3.14, 12.95], [1.89, 5.03, 12.78], [4.69, 7.51, 1.66], [3.26, 8.82, 13.34], [9.81, 9.2, 13.72], [9.57, 2.73, 9.53], [14.18, 1.05, 8.76], [5.77, 8.36, 7.19], [6.63, 4.47, 2.15], [13.12, 7.66, 4.45], [14.58, 7.39, 12.02], [4.36, 11.51, 7.81], [10.15, 11.02, 9.11], [12.42, 2.78, 0.6], [0.33, 13.17, 2.64], [12.04, 8.45, 10.74], [7.59, 2.17, 14.57], [11.93, 0.21, 3.55], [2.86, 4.02, 1.53], [10.46, 8.6, 2.37], [8.29, 11.58, 11.52], [1.86, 1.44, 11.61], [10.79, 14.44, 7.86], [1.85, 13.35, 14.06], [3.12, 0.1, 8.54], [0.01, 2.38, 3.51], [6.29, 4.07, 8.06], [0.48, 5.66, 5.7], [3.66, 5.4, 7.43], [2.86, 10.77, 1.65]], "Se": [[0.03, 6.02, 13.94], [10.56, 10.93, 1.89], [12.77, 5.63, 5.67], [7.32, 2.18, 9.02], [2.34, 7.3, 11.53], [1.28, 3.69, 10.92], [9.96, 12.32, 7.15], [5.61, 0.93, 14.13], [1.56, 9.33, 0.25], [4.54, 9.42, 8.95], [12.56, 7.51, 2.15], [13.05, 3.17, 9.16], [8.34, 1.54, 2.12], [1.49, 11.28, 3.53], [6.56, 6.71, 2.89], [9.04, 7.68, 0.73], [13.32, 6.49, 10.26], [6.53, 10.04, 5.7], [9.75, 8.33, 4.63], [3.94, 0.84, 10.66], [1.89, 1.11, 13.95], [6.16, 13.02, 8.23], [14.17, 3.85, 1.72], [7.79, 7.37, 8.07], [4.92, 5.48, 9.44], [9.83, 1.18, 6.13], [4.41, 11.04, 5.48], [10.09, 7.76, 11.88], [11.66, 10.47, 14.53], [2.31, 12.49, 8.47], [3.62, 12.89, 0.89], [1.36, 5.59, 7.92], [1.57, 3.77, 4.7], [7.92, 10.33, 9.54], [10.67, 11.95, 11.22], [1.52, 0.59, 2.95], [4.54, 3.34, 6.6], [7.15, 4.49, 14.44], [4.85, 9.78, 2.4], [11.73, 9.42, 5.29], [0.08, 0.06, 10.85], [13.08, 13.94, 7.64], [1.54, 1.62, 7.62], [9.78, 14.26, 4.41], [5.02, 0.11, 7.12], [9.84, 4.46, 11.13], [5.19, 7.61, 13.94], [11.13, 3.47, 7.84], [0.8, 7.85, 4.78], [6.74, 13.35, 11.49], [10.2, 0.49, 10.08], [8.53, 3.57, 3.28], [9.15, 1.24, 13.03], [2.13, 12.14, 11.99], [11.69, 9.29, 8.58], [7.89, 5.39, 6.83], [3.76, 4.22, 13.79], [12.04, 0.52, 1.22], [4.04, 10.85, 12.36], [4.86, 3.03, 2.54], [14.43, 12.68, 0.38], [12.79, 2.35, 12.93], [12.72, 2.04, 4.83], [2.76, 6.41, 2.24], [7.82, 10.48, 13.54], [6.74, 13.56, 13.9], [10.63, 4.31, 0.36], [13.66, 9.56, 12.11], [13.09, 12.85, 3.97], [4.39, 7.0, 5.84]]}}, "density": {"method": "The volume that VASP's r²SCAN+rVV10 gave after the learned potential's quench.", "known_error": "It was about 4% under the measured density in 32 chalcogenide glasses and films.", "g_per_cm3": 4.07}, "thermal_conductivity": {"method": "Calculated by the harmonic theory of Allen and Feldman, in r²SCAN+rVV10 without spin, by our plane-wave PAW DFT code. That relaxed the cell's atoms again at its volume, to 0.003 eV/Å, and found its force constants by perturbation theory, at 300 eV and Γ. They were interpolated to 4×4×4 wavevectors, with the long-ranged forces of the Born charges. A mode's diffusivity sums its couplings to the others by the heat flux, and we gave that sum's delta function a Gaussian's standard deviation of 0.4 meV, which is four spacings of the lower half of the modes. The modes have Bose–Einstein statistics, and the structure is frozen at every temperature. Anharmonicity, the long free paths of sound waves, any electrons' heat and a film's interfaces are left out.", "known_error": "It usually reads low, and it failed its check on changes. For about 35 chalcogenide glasses and films at room temperature, it gave a median of about 0.75 of the measured value, and 0.6 to 1.15 for eight in ten. Most bulk selenides read about 0.7, as did Ge₂Sb₂Te₅, the best-measured film, while one laboratory's films and two Te-rich glasses mostly read high. It followed the changes among bulk Ge–Ga–Se glasses, but among like tellurides it did worse than assuming none. Other temperatures are unchecked, and many such glasses soften or crystallise below 600 K.", "at_300_k_w_per_m_k": 0.148, "along_x_y_and_z_at_300_k_w_per_m_k": [0.142, 0.168, 0.133], "by_temperature_w_per_m_k": {"100 K": 0.129, "150 K": 0.139, "200 K": 0.144, "250 K": 0.146, "300 K": 0.148, "400 K": 0.149, "500 K": 0.15, "600 K": 0.151}}, "dielectric_response": {"method": "Perturbation theory in r²SCAN+rVV10 by our DFT code, on one shifted k-point, with the ions' part from the harmonic modes at Γ. One soft mode can dominate that part in a cell.", "known_error": "These weren't checked against measurements, and defect levels in a quenched cell's gap can inflate them. In 99 chalcogenide cells the electronic constant was a median 6% above that of a method in VASP, and the static one 9%.", "electronic_dielectric_constant": 6.04, "static_dielectric_constant": 7.98, "mean_born_charges_e": {"Ge": 2.35, "Se": -1.01}}, "run_times": ["r²SCAN+rVV10 relaxation, perturbation theory with a field and Allen–Feldman sums in our DFT code (100 atoms): 1,520 s on 16 vCPUs (AMD EPYC)."]}